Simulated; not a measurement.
{"formula": "Tl2MnAs2S5", "space_group": "Cmce", "property": "band gap and magnetic moments under pressure", "method": {"name": "r²SCAN, from cells of slightly less and more volume with the shape and atoms relaxed, at 0 K", "program": "dft", "known_error": "In our tests of r²SCAN on nine mostly stiff crystals without moments, the gap's dE/d ln V was on average 1.0 eV from the measured one and its dE/dP 7 meV per GPa, though a soft crystal's error per GPa can be many times that, and those tests say nothing of a magnet's slopes."}, "notes": ["The slopes leave out spin–orbit coupling, which can change them.", "The remaining notes are on the crystal's structure and ground state.", "r²SCAN can choose the wrong magnetic order, or give one to a crystal that really has none."], "caution": "The crystal's structure or ground state is in some doubt; see the notes after the results.", "values": {"gap_slope_with_pressure_meV_per_GPa": -63.3, "gap_slope_with_log_volume_eV": 1.26, "least_direct_gap_slope_with_log_volume_eV": 1.71, "log_moment_slope_with_log_volume": 0.06, "hydrostatic_bulk_modulus_GPa": 19.9}, "structure": {"cell": {"a": 15.489, "b": 7.672, "c": 16.892}, "sites": [["Tl", "8d", 0.1474, 0, 0], ["Tl", "8f", 0, 0.0931, 0.1785], ["Mn", "8e", 0.25, 0.1503, 0.25], ["As", "16g", 0.1158, 0.0288, 0.6071], ["S", "8f", 0, 0.1598, 0.3807], ["S", "16g", 0.1354, 0.1039, 0.7355], ["S", "16g", 0.2195, 0.171, 0.3984]], "relaxed_in": "r²SCAN", "starting_structure": "a measured one from the Crystallography Open Database"}, "ground_state": {"method": "r²SCAN", "program": "dft", "energy_above_hull_meV_per_atom": 6, "band_gap_eV": 1.54, "band_gap_with_spin_orbit_eV": 1.5, "magnetic_order": "antiferromagnetic"}, "notes_on_the_results": {"notes": ["With 2% less and more volume (steps of 0.02 in ln V), and the shape and atoms relaxed, in the same magnetic order, the pressure changes by +0.43 and −0.37 GPa, which is a bulk modulus of 19.9 GPa. Each 1% of volume changes a by 0.28%, b by 0.33% and c by 0.39%.", "The r²SCAN gap changes by −26 meV when squeezed and by +24 meV when stretched, so dE/d ln V is 1.26 eV and dE/dP is −63.3 meV per GPa.", "The least direct gap changes by −36 meV when squeezed and by +33 meV when stretched, so its dE/d ln V is 1.71 eV and its dE/dP is −86.2 meV per GPa.", "The integral of the spin density's size, which is 0.49 μB per atom, changes by −0.12% when squeezed and by +0.12% when stretched, so d ln m/d ln V is 0.06.", "The remaining notes are on the crystal's structure and ground state.", "Without a U, the gap in r²SCAN of a compound with moments on an open d shell can be several times too narrow."]}, "run_times": {"this_property": ["r²SCAN relaxation in a fixed cell, 6 runs (40 atoms, 48 k-points, spin-polarised): from 1.9 min (3 steps) to 7.3 min (7 steps) on 16 vCPUs, summing to 26 min.", "r²SCAN single point with band energies, 3 runs (40 atoms, 48 k-points, bands at 33 k-points, spin-polarised): 2.7 to 3.6 min each on 16 vCPUs (Intel Xeon), summing to 9.2 min.", "Together these used 9.4 vCPU-hours."]}}